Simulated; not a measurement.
{"formula": "I2BrCl", "space_group": "Cmc2_1", "property": "electric field gradients and quadrupole couplings", "method": {"name": "r²SCAN+rVV10", "program": "dft", "known_error": "In our tests on 74 crystals, 83 quadrupole couplings of various elements lay typically 10% from the measured ones, and within 25% four times in five, though small ones can be far off."}, "notes": ["The gradients are for atoms at rest. Vzz is the tensor's principal value of largest size. A coupling is the size of eQVzz/h, for the isotope's tabulated quadrupole moment Q (Stone, IAEA, INDC(NDS)-0833, 2021). A site's number counts its element's sites in the structure's order.", "Spin–orbit coupling is left out, which can move the gradients at and beside I. In our tests it moved some heavy elements' by next to nothing, and Bi's in Bi₂Se₃ by over half.", "The remaining notes are on the crystal's structure and ground state.", "The gap of a halide in r²SCAN+rVV10 is typically 25 to 35% too narrow, by our tests.", "With spin–orbit coupling a gap in r²SCAN+rVV10 is usually too narrow, so it needn't be nearer the real one than the gap without."], "caution": "Some of these results are doubtful; see the notes after them.", "values": {"sites": {"I1": {"Vzz_1e21_V_per_m2": 158, "asymmetry": 0.1, "isotope": "127I", "quadrupole_coupling_size_MHz": 2628, "highest_NQR_line_MHz": 787}, "I2": {"Vzz_1e21_V_per_m2": 132, "asymmetry": 0.87, "isotope": "127I", "quadrupole_coupling_size_MHz": 2202, "highest_NQR_line_MHz": 595}, "Br": {"Vzz_1e21_V_per_m2": -41.6, "asymmetry": 0.59, "isotope": "79Br", "quadrupole_coupling_size_MHz": 310, "highest_NQR_line_MHz": 164}, "Cl": {"Vzz_1e21_V_per_m2": 33.6, "asymmetry": 0.09, "Vzz_axis": "towards a neighbouring I", "isotope": "35Cl", "quadrupole_coupling_size_MHz": 66.4, "highest_NQR_line_MHz": 33.2}}}, "structure": {"cell": {"a": 7.145, "b": 8.665, "c": 9.933}, "sites": [["I", "4a", 0, 0.1913, 0], ["I", "4a", 0, 0.1631, 0.2897], ["Br", "4a", 0, 0.1612, 0.7255], ["Cl", "4a", 0, 0.4334, 0.3467]], "relaxed_in": "r²SCAN+rVV10", "starting_structure": "a calculated one, made by putting other elements into a structure from the Materials Project or the Crystallography Open Database and relaxing it with the learned potential PET-OMat"}, "ground_state": {"method": "r²SCAN+rVV10", "program": "dft", "energy_above_hull_meV_per_atom": 38, "magnetic_order": "none"}, "notes_on_the_results": {"notes": ["Among the atoms of Cl, Vzz lies along 2 different directions.", "By Löwdin's projections, Cl's p orbital along the axis of Vzz holds 1.39 electrons, and the two across it 1.97 each on average. These counts move charge from anions to cations, so they compare only between sites with like neighbours, and to about 0.03 electron. In our tests such counts followed large changes of a gradient, but not always those of about 10%.", "Where the asymmetry is near 1, Vzz's sign and axis say little.", "The remaining notes are on the crystal's structure and ground state.", "The crystal's relaxation moved far from the starting structure."]}, "run_times": {"this_property": ["r²SCAN+rVV10 single point with electric field gradients (8 atoms, 144 k-points): 41 s on 4 vCPUs (Intel Xeon).", "r²SCAN+rVV10 single point (8 atoms, 144 k-points): 54 s on 4 vCPUs (Intel Xeon).", "Together these used 6.3 vCPU-minutes."]}}